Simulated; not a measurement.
{"formula": "Ba2MgBiSb", "space_group": "Cmc2_1", "property": "surface energy and band edges", "of": {"face": "(1 0 0)", "termination": "Ba2MgBiSb, with Ba2MgBiSb at 2.48 Å beneath it as cut"}, "method": {"name": "r²SCAN+rVV10 on a slab, with HSE06 for the band edges that are marked so", "program": "dft", "known_error": "In our tests on ten faces, ionisation energies were on average 0.4 eV off in HSE06 and 0.8 in r²SCAN, and up to 1.1 and 1.7 too low (MgO), and seven faces' affinities 0.3 and 0.4 eV off on average, and up to 0.9 and 1.2; the surface energy is untested."}, "notes": ["The band edges are the crystal's own, and leave out the face's states in the gap.", "The cut breaks 7.7 Ba–Sb (3.48 to 3.63 Å), 2.6 Ba–Bi (3.53 Å) and 2.6 Mg–Bi (2.95 Å) bonds per nm², besides 5.1 Ba–Mg (3.60 to 4.03 Å) contacts, for the two new faces together.", "The slab is bare and stoichiometric. A learned potential (PET-OMat) chose its cut and starting positions, from which r²SCAN+rVV10 relaxed it, with its middle held. A reconstruction may have been missed.", "The remaining notes are on the crystal's structure and ground state.", "The ground state's two gaps alone don't show whether spin–orbit coupling has inverted the bands.", "Without spin–orbit coupling, the gap in r²SCAN+rVV10 of a compound of Pb, Bi or Po can be far wider than the real one, as it is in PbTe and Bi₂Te₃.", "With spin–orbit coupling a gap in r²SCAN+rVV10 is usually too narrow, unless the bands are inverted, so it needn't be nearer the real one than the gap without."], "caution": "Some of these results are doubtful; see the notes after them.", "structure": {"cell": {"a": 4.957, "b": 18.597, "c": 8.423}, "sites": [["Ba", "4a", 0, 0.033, 0], ["Ba", "4a", 0, 0.2022, 0.3171], ["Mg", "4a", 0, 0.4085, 0.145], ["Bi", "4a", 0, 0.1693, 0.7258], ["Sb", "4a", 0, 0.44, 0.7946]], "relaxed_in": "r²SCAN+rVV10", "starting_structure": "a calculated one from the Open Quantum Materials Database", "slab": {"atoms": 80, "thickness_A": 19.8, "surface_cell": {"a": 8.42, "b": 18.6, "gamma": 90.0}}}, "values": {"surface_energy_J_per_m2": 0.8, "ionisation_energy_eV": 3.8, "electron_affinity_eV": 2.81, "ionisation_energy_hse06_eV": 3.87, "electron_affinity_hse06_eV": 2.68, "gap_at_face_eV": 0.83, "filled_surface_states_above_valence_top_eV": 0.16, "tensile_surface_stress_averaged_over_directions_N_per_m": 0.0, "outer_atoms_move_out_from_slab_middle_A": {"Mg": -0.06, "Sb": -0.1, "Ba": {"least": -0.26, "greatest": -0.03}, "Bi": 0.15}}, "ground_state": {"method": "r²SCAN+rVV10", "program": "dft", "energy_above_hull_meV_per_atom": 5, "magnetic_order": "none"}, "notes_on_the_results": {"notes": ["The values leave out spin–orbit coupling, which takes the crystal's gap from 0.99 to 0.69 eV, and can move both band edges. If it inverts the bands, the real face may have states that cross the gap."]}, "run_times": {"this_property": ["The learned potential PET-OMat, first guess at the structure, which DFT may not use (10 atoms): 11 s on 4 vCPUs (Intel Xeon).", "The learned potential PET-OMat, screening and relaxations of candidate slabs, 3 runs (at most 128 atoms): from 24 s (1 face) to 3.1 min (13 faces) on 16 vCPUs (AMD EPYC), summing to 4.2 min.", "r²SCAN+rVV10 relaxation in a fixed cell, 7 runs (cell with vacuum): from 26 s (20 atoms, 15 k-points, 4 steps) to 19 min (80 atoms, 16 k-points, 7 steps) on 16 vCPUs (Intel Xeon), summing to 34 min.", "r²SCAN+rVV10 single point, 16 runs: from 16 s (20 atoms, 72 k-points) to 9.6 min (80 atoms, 33 k-points, cell with vacuum) on 16 vCPUs, summing to 43 min.", "r²SCAN+rVV10 single point, 3 runs: from 28 s (20 atoms, 8 k-points, cell with vacuum) to 38 s (10 atoms, 96 k-points) on 4 vCPUs (Intel Xeon), summing to 1.7 min.", "r²SCAN+rVV10 single point with band energies, 3 runs (cell with vacuum): from 2.1 min (30 atoms, 24 k-points, bands at 22 k-points) to 15 min (80 atoms, 33 k-points, bands at 13 k-points) on 16 vCPUs (Intel Xeon), summing to 25 min.", "r²SCAN+rVV10 single point with band energies (10 atoms, 48 k-points, bands at 1 k-point): 16 s on 4 vCPUs (Intel Xeon).", "HSE06 single point with band energies (10 atoms, 48 k-points, bands at 2 k-points): 39 s on 32 vCPUs (AMD EPYC).", "HSE06 single point, 3 runs (cell with vacuum): from 1.7 min (20 atoms, 8 k-points) to 16 min (60 atoms, 5 k-points) on 16 vCPUs (Intel Xeon), summing to 21 min.", "Together these used 34 vCPU-hours.", "These runs were for 4 cuts of its faces together."]}}